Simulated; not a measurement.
{"formula": "GdAmV2O8", "space_group": "I-4m2", "property": "electric field gradients and quadrupole couplings", "method": {"name": "r²SCAN", "program": "dft", "known_error": "In our tests on 74 crystals, none a known magnet or with a U, 83 quadrupole couplings lay typically 10% from the measured ones, but small ones can be far off, and in four salts with nearly degenerate d orbitals Fe's Mössbauer splittings were mostly 1.6 to 3 times too large."}, "notes": ["The gradients are for atoms at rest. Vzz is the tensor's principal value of largest size. A coupling is the size of eQVzz/h, for the isotope's tabulated quadrupole moment Q (Stone, IAEA, INDC(NDS)-0833, 2021). A site's number counts its element's sites in the structure's order.", "Spin–orbit coupling is left out, which can move the gradients at and beside Gd and Am. In our tests it moved some heavy elements' by next to nothing, and Bi's in Bi₂Se₃ by over half.", "The gradient at Gd is less sure than the known error says: in our tests on three metals, Gd's was 0.4 to 1.6 times the measured one.", "The gradients are those of the magnetic state, whose order, uneven filling of the orbitals or slight distortion can give a site a gradient or an asymmetry that the structure's symmetry forbids. Where it makes a site's atoms differ, the largest is given. An NQR line leaves out the hyperfine field of that order, which would split it.", "The remaining notes are on the crystal's structure and ground state.", "Nearly all the compounds of Am from which the hull is built are copies of like elements' compounds, so a missing competing phase is likelier than usual.", "A partly filled 5f shell has several states in r²SCAN, and a calculation can end in one that is up to 0.1 eV per atom above the lowest, with another gap and another ranking of the magnetic orders. In our tests against measurement, r²SCAN bound trivalent americium too weakly, by about 0.8 eV for each Am atom, and tetravalent by 0.4. So it can make americium divalent where it really isn't.", "The ground state's moments on americium are the spins alone, without the orbital moments that spin–orbit coupling brings. In trivalent americium, the usual kind, the orbital moment cancels the spin, so americium may really have no moment.", "r²SCAN puts the filled 5f levels of americium too high and the empty ones too low, so the real gap may be much wider than r²SCAN's, as it was by 1.5 to 2 eV in our tests of three dioxides.", "The ground state's two gaps alone don't show whether spin–orbit coupling has inverted the bands.", "With spin–orbit coupling a gap in r²SCAN is usually too narrow, unless the bands are inverted, so it needn't be nearer the real one than the gap without.", "r²SCAN can choose the wrong magnetic order, or give one to a crystal that really has none."], "structure": {"cell": {"a": 7.257, "c": 6.378}, "sites": [["Gd", "2a", 0, 0, 0], ["Am", "2c", 0, 0.5, 0.25], ["V", "2b", 0, 0, 0.5], ["V", "2d", 0, 0.5, 0.75], ["O", "8i", 0.1804, 0, 0.6729], ["O", "8i", 0.3169, 0, 0.0812]], "relaxed_in": "r²SCAN", "starting_structure": "a guess, made by putting other elements into another crystal's structure, with its cell estimated from like compounds, by learned potentials and a fit to DFT's volumes"}, "values": {"sites": {"Gd": {"Vzz_1e21_V_per_m2": 4.38, "asymmetry": 0.03, "isotope": "155Gd", "quadrupole_coupling_size_MHz": 135, "highest_NQR_line_MHz": 67.3}, "Am": {"Vzz_1e21_V_per_m2": null}, "V1": {"Vzz_1e21_V_per_m2": -4.68, "asymmetry": 0.04, "Vzz_axis": "along c", "isotope": "51V", "quadrupole_coupling_size_MHz": 5.88, "highest_NQR_line_MHz": 1.26}, "V2": {"Vzz_1e21_V_per_m2": -3.4, "asymmetry": 0.02, "Vzz_axis": "along c", "isotope": "51V", "quadrupole_coupling_size_MHz": 4.27, "highest_NQR_line_MHz": 0.916}, "O1": {"Vzz_1e21_V_per_m2": 2.17, "asymmetry": 0.58, "isotope": "17O", "quadrupole_coupling_size_MHz": 1.34, "highest_NQR_line_MHz": 0.381}, "O2": {"Vzz_1e21_V_per_m2": 1.86, "asymmetry": 0.78, "isotope": "17O", "quadrupole_coupling_size_MHz": 1.15, "highest_NQR_line_MHz": 0.316}}}, "ground_state": {"method": "r²SCAN", "program": "dft", "energy_above_hull_meV_per_atom": 1, "magnetic_order": "antiferromagnetic"}, "notes_on_the_results": {"notes": ["In 10²¹ V/m², Vzz comes out as +13.8 (asymmetry 0.06) at Am. That isn't given as a value, since the f shell may be partly filled, and this calculation can't be relied on for which of its orbitals are filled.", "By Löwdin's projections, V1's d orbitals hold 3.27 electrons, and dxy + dx²−y² − (dxz + dyz)/2 − dz² is −0.02, with z along the axis of Vzz; V2's d orbitals hold 3.27 electrons, and dxy + dx²−y² − (dxz + dyz)/2 − dz² is −0.01, with z along the axis of Vzz. These counts move charge from anions to cations, so they compare only between sites with like neighbours, and to about 0.03 electron. A positive imbalance makes Vzz more positive, but uneven p orbitals, which aren't counted, often outweigh it."]}, "run_times": {"this_property": ["r²SCAN single point with electric field gradients (24 atoms, 108 k-points, spin-polarised): 2.5 min on 16 vCPUs (Intel Xeon).", "r²SCAN single point (24 atoms, 108 k-points, spin-polarised): 2.2 min on 16 vCPUs (Intel Xeon).", "Together these used 75 vCPU-minutes."]}}